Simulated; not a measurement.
{"property": "core-level binding energies and their shifts (XPS)", "surface": "bare Ge(100), with buckled dimers (p(2×2))", "species": "XeF2 (xenon difluoride), after a reaction on the surface. It is split into Xe (with no bond to the surface) and 2 × F (bonded to the surface's Ge). Within the adsorbate 2 Xe–F bonds opened.", "structure_from": "r²SCAN+rVV10 in our DFT code relaxed it, after a search with a learned potential. That search was for the whole adsorbate and met this product on the way, so other products may lie lower, and the barrier to it wasn't calculated. In that functional it lies at -6.26 eV from the clean slab and the free adsorbate.", "series": ["Core levels of the products of the adsorption of fluorinating gases on bare Ge(100), with buckled dimers (p(2×2)), changing the gas", "Core levels of the products of the adsorption of XeF2 on the bare (100) faces of group IV, changing the crystal", "Core levels of the products of the adsorption of XeF2 on Ge(100), changing how the surface is ended"], "slab": "The slab was cut from the bulk crystal, with 7 atomic layers and an H-capped back. The lowest 2 layers and their H are held. Here its cell has 56 Ge, 16 H, Xe and 2 F in all, on 1.28 nm², which makes 0.78 of the added species per nm². The p(2×2) buckling stands in for the real face's closely related c(4×2).", "definition": "A binding energy is the energy that takes one electron out of that atom's core shell, with the other electrons relaxed and the nuclei held, as in the main line of an X-ray photoelectron spectrum (XPS). It counts from the clean face's vacuum level, with the substrate's own lines held where they are on the clean face, as spectra are aligned in practice. A measured spectrum counts from the sample's Fermi level, and so lies several eV lower, so it's the distances between the lines here, the substrate's included, that compare with one. A shift is this line less the other, so that a positive one is a higher binding energy. Its initial-state part is the change in the depth of the shell's Kohn–Sham level without a hole, and its final-state part is the rest, which is negative where the hole is better screened. Satellites, multiplets and vibrations are left out.", "method": "Plane-wave PAW DFT in VASP 6.6.1, in r²SCAN, HSE06 and PBEsol, all on that one structure, with a cutoff of 450 eV, real-space projectors, Gaussian smearing of 0.05 eV, a shifted 2×2 mesh, and the Coulomb kernel cut off across the vacuum. The PAW files are Ge_d, H, Xe_GW and F. Each energy is the difference of two self-consistent total energies, with and without the hole (ΔSCF). The hole is spherical and has no spin, and the rest of the core is frozen. The runs have no spin. The electron leaves the slab. Our own classical correction turns the thin slab, with a hole in every cell, into a thick solid with one hole. It treats the hole as a charge in a layered dielectric (after Komsa and Pasquarello, Phys. Rev. Lett. 110, 095505, 2013), whose permittivity is the slab's own answer to a field in r²SCAN. With a hole the bands' fillings are held, with few or no empty bands, so VASP's warnings of too few bands and of their order are expected. The energy is minimised until a step gains under 3 meV, or for at most 16 steps (twice, if those still gain over 30), in PBEsol from the ground state's orbitals, and then in each other functional from the last one's. That aims at the state which grows out of the ground state, though where the hole pulls an empty level down, electrons can drift into it. Ge's 3d shell is in the valence, so a hole in its 3p shell stands in for one in 3d. HSE06 took one point of that mesh, plus r²SCAN's change from there to the whole mesh. Charges are Bader's, from critic2, and count the hole's own. They're only a rough guide to a shift, since a hole makes its atom's basin swell, and the border between two atoms of one element moves easily. So a species' gain of Bader electrons overstates what the hole draws from the slab, most of all where its atom is bonded to the surface. A bond here is a distance within about 0.4 Å of the sum of two covalent radii.", "scale": "The calculation gives only differences, so each functional is made to match one measured line of each element, which no shift depends on: F 1s at 694.31 eV in HF gas (as given by Beach, 1985); Xe 3d5/2 at 676.7 eV in Xe gas (as given by Schippers et al., 2014); Ge 3d5/2 at 36.85 eV in GeH4 gas (our estimate from the unresolved doublet's 36.9 eV in Perry and Jolly, 1973, on a later calibration).", "known_errors": "Our lab check was on bare and ended faces of Si, Ge, diamond and SiC, small organic molecules on Si and Ge, and bare III–V faces. r²SCAN missed 31 measured shifts between two lines of one element in one sample by 0.12 eV on average, or 25% of their mean size (HSE06 by 0.12 eV and PBEsol by 0.14 eV), and by 0.6 at most, and had the right sign in 24 of the 25 of 0.2 eV or more. It missed 6 distances between lines of unlike elements by 0.17 eV on average, or 0.06% (HSE06 by 0.16 eV and PBEsol by 0.24 eV), and by 0.3 at most. In a change of those from one species or surface to another it missed by 0.23 eV, or 25% of the changes' mean size. That met our own marks. It had no case like this one, with such a species on this sort of substrate, so these values' errors may be larger. On the molecules by which we chose the PAW files, r²SCAN's shifts differed on average from those of all-electron PySCF, whose whole core relaxes, by 0.03 eV for F (3%; 8 molecules; 0.01 eV in the final-state part alone), 0.04 eV for Xe (1%; 2 molecules; 0.05 eV in the final-state part alone) and 0.04 eV for Ge (1%; 5 molecules; 0.10 eV in the final-state part alone). In tests on a few insulators and semiconductors, a line moved by 0.03 eV on average and 0.16 at most with the holes twice as far apart, at the same coverage (21 holes, in PBEsol); by 0.03 eV on average and 0.10 at most with a thicker slab (9 holes, in PBEsol); by 0.01 eV on average and 0.08 at most with a finer k-mesh (15 holes, in PBEsol); by 0.03 eV on average and 0.13 at most with a cutoff of 600 eV and exact projectors (9 holes, in r²SCAN). No shift of a surface species from a free molecule was checked against measurements, and such a one also has the error of the face's vacuum level. The lines are for this coverage, and include the field of the species in the other cells. In three PBEsol tests outside metals, a quarter of the coverage moved a line by 0.14 to 0.37 eV, or 14 to 27% of the species' change to the vacuum level. A line also depends on its structure: bonds 0.02 Å shorter moved one molecule's Hf 4f by 0.22 eV.", "substrate": {"about": "Its own lines are of a hole on one atom near the clean slab's middle, which is only 4 Å under its outermost atoms, moved by their initial-state shifts to the mean of that element's atoms there.", "binding_energy_eV": {"Ge 3d5/2": {"r²SCAN": 33.8, "HSE06": 33.82, "PBEsol": 33.82}}, "standard_deviation_of_those_atoms'_levels_in_r²SCAN_eV": {"Ge": 0.07}, "electronic_permittivity_in_the_slab's_middle_in_r²SCAN": 15.7, "change_of_the_vacuum_level_from_the_clean_face's_in_r²SCAN_eV": 0.3}, "lines": [{"line": "F 1s", "atom": "F1", "which_is": "F, bonded to Ge of the surface", "atoms_like_it_with_itself": 1, "bond_lengths_ang": {"surface Ge": [1.77]}, "height_over_the_clean_face's_outermost_heavy_atom_ang": 1.2, "binding_energy_eV": {"r²SCAN": 688.48, "HSE06": 688.35, "PBEsol": 688.49}, "shifts": [{"from": "free XeF2's F bonded to Xe", "eV": {"r²SCAN": -2.87, "HSE06": -2.87, "PBEsol": -2.97}, "initial-state_part_in_r²SCAN_eV": -1.06, "final-state_part_in_r²SCAN_eV": -1.81}], "in_r²SCAN": {"bader_charge_without_and_with_the_hole_e": [-0.72, 0.0], "species'_gain_of_bader_electrons_with_the_hole": 0.24, "correction_for_the_hole's_images_already_included_eV": 2.39}}, {"line": "F 1s", "atom": "F2", "which_is": "F, bonded to Ge of the surface", "atoms_like_it_with_itself": 1, "bond_lengths_ang": {"surface Ge": [1.76]}, "height_over_the_clean_face's_outermost_heavy_atom_ang": 1.2, "binding_energy_eV": {"r²SCAN": 688.93, "HSE06": 688.84, "PBEsol": 688.89}, "shifts": [{"from": "free XeF2's F bonded to Xe", "eV": {"r²SCAN": -2.42, "HSE06": -2.38, "PBEsol": -2.57}, "initial-state_part_in_r²SCAN_eV": -0.57, "final-state_part_in_r²SCAN_eV": -1.85}], "in_r²SCAN": {"bader_charge_without_and_with_the_hole_e": [-0.72, 0.0], "species'_gain_of_bader_electrons_with_the_hole": 0.26, "correction_for_the_hole's_images_already_included_eV": 2.42}}, {"line": "Xe 3d5/2", "atom": "Xe3", "which_is": "Xe (which has no bond to the surface)", "atoms_like_it_with_itself": 1, "height_over_the_clean_face's_outermost_heavy_atom_ang": 2.3, "binding_energy_eV": {"r²SCAN": 675.16, "HSE06": 675.17, "PBEsol": 675.07}, "shifts": [{"from": "free XeF2's Xe bonded to 2 F", "eV": {"r²SCAN": -4.45, "HSE06": -4.67, "PBEsol": -4.41}, "initial-state_part_in_r²SCAN_eV": -2.55, "final-state_part_in_r²SCAN_eV": -1.9}], "in_r²SCAN": {"bader_charge_without_and_with_the_hole_e": [0.06, 0.92], "species'_gain_of_bader_electrons_with_the_hole": 0.15, "correction_for_the_hole's_images_already_included_eV": 2.75}}, {"line": "Ge 3d5/2", "atom": "Ge4", "which_is": "surface Ge bonded to 3 Ge, and to F of the species", "atoms_like_it_with_itself": 1, "bond_lengths_ang": {"Ge": [2.47, 2.47, 2.58], "species F": [1.77]}, "height_over_the_clean_face's_outermost_heavy_atom_ang": -0.4, "binding_energy_eV": {"r²SCAN": 34.08, "HSE06": 34.12, "PBEsol": 34.07}, "shifts": [{"from": "the substrate's own line", "eV": {"r²SCAN": 0.28, "HSE06": 0.3, "PBEsol": 0.25}, "initial-state_part_in_r²SCAN_eV": 0.0, "final-state_part_in_r²SCAN_eV": 0.28}], "in_r²SCAN": {"bader_charge_without_and_with_the_hole_e": [0.62, 0.43], "correction_for_the_hole's_images_already_included_eV": 2.17}}, {"line": "Ge 3d5/2", "atom": "Ge5", "which_is": "surface Ge bonded to 3 Ge, and to F of the species", "atoms_like_it_with_itself": 1, "bond_lengths_ang": {"Ge": [2.45, 2.45, 2.52], "species F": [1.76]}, "height_over_the_clean_face's_outermost_heavy_atom_ang": -0.6, "binding_energy_eV": {"r²SCAN": 34.51, "HSE06": 34.59, "PBEsol": 34.44}, "shifts": [{"from": "the substrate's own line", "eV": {"r²SCAN": 0.71, "HSE06": 0.77, "PBEsol": 0.62}, "initial-state_part_in_r²SCAN_eV": 0.47, "final-state_part_in_r²SCAN_eV": 0.24}], "in_r²SCAN": {"bader_charge_without_and_with_the_hole_e": [0.66, 0.43], "correction_for_the_hole's_images_already_included_eV": 2.16}}], "agreement_of_the_functionals": {"shifts_whose_sign_they_agree_on": 5, "shifts_whose_sign_they_disagree_on": 0, "their_mean_span": "0.15 eV, or 7% of the shifts' mean size"}, "clean_face's_top_atoms'_binding_energies_in_r²SCAN_eV": ["Ge bonded to 3 Ge, 0.0 Å deep: 33.29", "Ge bonded to 4 Ge, 1.6 Å deep: 33.65", "Ge bonded to 3 Ge, 0.8 Å deep: 33.86"], "structure": {"about": "In Å, with z along the outward normal. The atoms with lines are numbered, and the rest of the species and the slab's nearest atoms follow.", "cell_ang": [[11.313, 0.0, 0.0], [0.0, 11.313, 0.0], [0.0, 0.0, 22.0]], "atoms": ["F1 0.00 0.00 0.00", "F2 3.16 2.69 0.00", "Xe3 5.56 0.19 1.14", "Ge4 0.56 -0.57 -1.58", "Ge5 3.34 2.39 -1.72", "Ge 1.37 1.42 -2.80", "Ge 4.27 4.34 -2.87", "Ge -1.42 -1.46 -2.76", "Ge 5.10 0.61 -2.02", "Ge 2.39 -2.32 -1.10", "Ge 2.77 0.11 -4.36", "Ge 5.61 2.89 -4.40", "Ge -0.07 -2.73 -4.35"]}, "run_times": ["the ground state of a slab in VASP, in PBEsol and then r²SCAN, with its answer to a field (75 atoms): 702 s on 16 vCPUs (Intel Xeon).", "the ground state of a slab in VASP, in PBEsol and then r²SCAN and then HSE06 (75 atoms): 2,084 s on 16 vCPUs (AMD EPYC).", "a core hole of a slab in VASP, in PBEsol and then r²SCAN, 5 runs (75 atoms): 521 to 727 s each on 16 vCPUs (AMD EPYC).", "a core hole of a slab in VASP, in PBEsol and then r²SCAN and then HSE06, 5 runs (75 atoms): 1,354 to 2,045 s each on 16 vCPUs (AMD EPYC, Intel Xeon)."]}